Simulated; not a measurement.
{"formula": "Sc2GaAl3", "space_group": "Fmmm", "property": "orbital make-up of the electronic states", "method": {"name": "r²SCAN, with Löwdin's projections of the states", "program": "our DFT code", "known_error": "In our tests on 61 crystals, our DFT code and VASP agreed within 0.05 eV on a centre and 1 point on a share nine times in ten, but another choice of orbitals often changes a share by 10 to 60% of itself, and typically moves a centre by 0.1 eV, or by 0.3 for an early metal's d and 0.7 for a metal's p."}, "notes": ["Our DFT code projects the states on free atoms' orbitals, made orthogonal by Löwdin's method, and our own script averages over energy, so counts and shares are approximate.", "A shell's centre is the mean energy of the middle 80% of its filled states, over all its element's atoms, and its marks are the means around their 10% and 90% points. Its count includes its share of the bonds, so a formally empty shell has one too.", "Energies are from the Fermi level, and states are counted down to −17 eV. A shell may have gaps between its marks, so its centre is a mean and needn't be a level. Weight in a distant band can pull a mark far out, and the centre too.", "Densities of states are of both spins, and are converged to about 5%, except beside narrow peaks and in dips. Those at the Fermi level are averaged over about 0.1 eV, so beside a steep edge they take in its tail.", "The rest of the states lies in shells that aren't named, such as most elements' outer s, or in no orbital, as between the atoms. Most metals' empty p shells aren't projected on, so their neighbours' counts and shares take in part of that weight.", "The d shell of Sc is wide enough to take in part of the neighbours' states, so its weight in the filled states and at the Fermi level can be too high."], "values": {"filled_shells": {"Sc 3d": {"electrons_per_atom": 2.0, "centre_eV": -1.81, "lower_mark_eV": -5.5, "upper_mark_eV": -0.3}, "Ga 4s": {"electrons_per_atom": 1.0, "centre_eV": -7.33, "lower_mark_eV": -9.3, "upper_mark_eV": -3.2}, "Ga 4p": {"electrons_per_atom": 2.4, "centre_eV": -3.35, "lower_mark_eV": -7.0, "upper_mark_eV": -1.0}, "Al 3p": {"electrons_per_atom": 2.3, "centre_eV": -3.34, "lower_mark_eV": -7.4, "upper_mark_eV": -0.9}}, "states_at_the_fermi_level_per_eV_per_atom": 0.35, "mean_states_per_eV_per_atom_in_ranges_from_the_fermi_level": {"−1.5 to 0 eV": 0.45, "−0.3 to 0 eV": 0.38, "0 to 0.3 eV": 0.32, "0 to 1.5 eV": 0.49}, "shares_at_the_fermi_level_percent": {"Sc 3d": 59, "Al 3p": 25, "Ga 4p": 7, "Ga 4s": 1, "the rest": 8}, "states_at_the_fermi_level_per_eV_per_atom_of_its_element": {"Sc 3d": 0.61, "Ga 4s": 0.023, "Ga 4p": 0.15, "Al 3p": 0.18}}, "structure": {"cell": {"a": 6.396, "b": 8.822, "c": 15.279}, "sites": [["Sc", "8f", 0.25, 0.25, 0.25], ["Sc", "8g", 0.2489, 0, 0], ["Ga", "8i", 0, 0, 0.167], ["Al", "8i", 0, 0, 0.3324], ["Al", "16m", 0, 0.2484, 0.084]], "relaxed_in": "r²SCAN", "starting_structure": "a calculated one from the Alexandria database"}, "ground_state": {"method": "r²SCAN", "program": "our DFT code", "energy_above_hull_meV_per_atom": 33, "magnetic_order": "none"}, "notes_on_the_results": {"notes": ["Within 1.5 eV of the Fermi level the density of states, per eV and atom and averaged over about 0.1 eV, is highest (1.11) at the upper end of that range. Within 1.5 eV of the Fermi level it is lowest (0.30) at +0.25 eV."]}, "run_times": {"this_property": ["Our DFT code, r²SCAN single point with density of states (12 atoms, 7×7×7 k-mesh, 14×14×14 k-mesh for the density of states): 25 s on 16 vCPUs (AMD EPYC)."]}}